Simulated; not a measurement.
{"formula": "NaBa2Cu3O6", "space_group": "Fmmm", "property": "electric field gradients and quadrupole couplings", "method": {"name": "r²SCAN", "program": "dft", "known_error": "In our tests on 74 crystals, none a known magnet or with a U, 83 quadrupole couplings lay typically 10% from the measured ones, but small ones can be far off, and in four salts with nearly degenerate d orbitals Fe's Mössbauer splittings were mostly 1.6 to 3 times too large."}, "notes": ["The gradients are for atoms at rest. Vzz is the tensor's principal value of largest size. A coupling is the size of eQVzz/h, for the isotope's tabulated quadrupole moment Q (Stone, IAEA, INDC(NDS)-0833, 2021). A site's number counts its element's sites in the structure's order.", "The gradients are those of the magnetic state, whose order, uneven filling of the orbitals or slight distortion can give a site a gradient or an asymmetry that the structure's symmetry forbids. Where it makes a site's atoms differ, the largest is given. An NQR line leaves out the hyperfine field of that order, which would split it.", "The remaining notes are on the crystal's structure and ground state.", "r²SCAN can choose the wrong magnetic order, or give one to a crystal that really has none."], "caution": "Some of these results are doubtful; see the notes after them.", "values": {"sites": {"Na": {"Vzz_1e21_V_per_m2": 0.115, "asymmetry": 0.85, "isotope": "23Na", "quadrupole_coupling_size_MHz": 0.29, "highest_NQR_line_MHz": 0.161}, "Ba1": {"Vzz_1e21_V_per_m2": -2.91, "asymmetry": 0.65, "isotope": "137Ba", "quadrupole_coupling_size_MHz": 16.6, "highest_NQR_line_MHz": 8.88}, "Ba2": {"Vzz_1e21_V_per_m2": 5.27, "asymmetry": 0.6, "isotope": "137Ba", "quadrupole_coupling_size_MHz": 30.1, "highest_NQR_line_MHz": 15.9}, "Cu1": {"Vzz_1e21_V_per_m2": -7.93, "asymmetry": 0.09, "Vzz_axis": "along a", "isotope": "63Cu", "quadrupole_coupling_size_MHz": 42.2, "highest_NQR_line_MHz": 21.1}, "Cu2": {"Vzz_1e21_V_per_m2": 1.82, "asymmetry": 0.87, "Vzz_axis": "at 88° to its shortest bond (to O)", "isotope": "63Cu", "quadrupole_coupling_size_MHz": 9.67, "highest_NQR_line_MHz": 5.42}, "O1": {"Vzz_1e21_V_per_m2": -5.68, "asymmetry": 0.15, "isotope": "17O", "quadrupole_coupling_size_MHz": 3.52, "highest_NQR_line_MHz": 1.05}, "O2": {"Vzz_1e21_V_per_m2": -9.66, "asymmetry": 0.96, "isotope": "17O", "quadrupole_coupling_size_MHz": 5.98, "highest_NQR_line_MHz": 1.59}}}, "structure": {"cell": {"a": 8.404, "b": 11.4, "c": 14.388}, "sites": [["Na", "8i", 0, 0, 0.1696], ["Ba", "8f", 0.25, 0.25, 0.25], ["Ba", "8h", 0, 0.2684, 0], ["Cu", "8g", 0.1906, 0, 0], ["Cu", "16n", 0.1514, 0, 0.3513], ["O", "16m", 0, 0.1166, 0.311], ["O", "32p", 0.2016, 0.1111, 0.0921]], "relaxed_in": "r²SCAN", "starting_structure": "a measured one from the Crystallography Open Database"}, "ground_state": {"method": "r²SCAN", "program": "dft", "energy_above_hull_meV_per_atom": 0, "magnetic_order": "antiferromagnetic"}, "notes_on_the_results": {"notes": ["By Löwdin's projections, Cu1's d orbitals hold 9.19 electrons, and dxy + dx²−y² − (dxz + dyz)/2 − dz² is −0.63, with z along the axis of Vzz; Cu2's d orbitals hold 9.34 electrons, and dxy + dx²−y² − (dxz + dyz)/2 − dz² is −0.43, with z along the axis of Vzz. These counts move charge from anions to cations, so they compare only between sites with like neighbours, and to about 0.03 electron. A positive imbalance makes Vzz more positive, but uneven p orbitals, which aren't counted, often outweigh it.", "Where the asymmetry is near 1, Vzz's sign and axis say little.", "The remaining notes are on the crystal's structure and ground state.", "Without a U, the gap in r²SCAN of a compound with moments on an open d shell can be several times too narrow."]}, "run_times": {"this_property": ["r²SCAN single point with electric field gradients (48 atoms, 64 k-points, spin-polarised): 54 s on 16 vCPUs (AMD EPYC).", "r²SCAN single point (48 atoms, 64 k-points, spin-polarised): 97 s on 16 vCPUs (AMD EPYC).", "Together these used 40 vCPU-minutes."]}}